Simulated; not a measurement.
{"formula": "NaYTiO4", "space_group": "Pbcm", "property": "orbital make-up of the electronic states", "method": {"name": "r²SCAN, with Löwdin's projections of the states", "program": "our DFT code", "known_error": "In our tests on 61 crystals, our DFT code and VASP agreed within 0.05 eV on a centre and 1 point on a share nine times in ten, but another choice of orbitals often changes a share by 10 to 60% of itself, and typically moves a centre by 0.1 eV, or by 0.3 for an early metal's d and 0.7 for a metal's p."}, "notes": ["Our DFT code projects the states on free atoms' orbitals, made orthogonal by Löwdin's method, and our own script averages over energy, so counts and shares are approximate.", "A shell's centre is the mean energy of the middle 80% of its filled states, over all its element's atoms, and its marks are the means around their 10% and 90% points. Its count includes its share of the bonds, so a formally empty shell has one too.", "What a shell has below the lowest energy that is counted, as in the 2s bands of N, O and F, is left out, so its count can be short.", "Energies are from the valence-band top, and states are counted down to −12 eV. A shell may have gaps between its marks, so its centre is a mean and needn't be a level. Weight in a distant band can pull a mark far out, and the centre too.", "The shares of the highest filled and the lowest empty state are means over any states that are degenerate with them. Those within 0.3 eV can differ, since a flatter band nearby can outweigh that state.", "The rest of the states lies in shells that aren't named, such as most elements' outer s, or in no orbital, as between the atoms. Most metals' empty p shells aren't projected on, so their neighbours' counts and shares take in part of that weight.", "The d shell of Y is wide enough to take in part of the neighbours' states, so its weight in the filled states can be too high.", "The remaining notes are on the crystal's structure and ground state.", "The gap in r²SCAN is typically 20 to 30% too narrow, by our tests."], "values": {"filled_shells": {"Y 4d": {"electrons_per_atom": 1.2, "centre_eV": -2.21, "lower_mark_eV": -3.9, "upper_mark_eV": -0.7}, "Ti 3d": {"electrons_per_atom": 2.0, "centre_eV": -3.04, "lower_mark_eV": -4.1, "upper_mark_eV": -1.4}, "O 2p": {"electrons_per_atom": 5.0, "centre_eV": -1.94, "lower_mark_eV": -3.8, "upper_mark_eV": -0.5}}, "shares_within_0.3_eV_of_the_valence_band_top_percent": {"O 2p": 94, "Y 4d": 2, "Ti 3d": 1, "the rest": 3}, "shares_within_0.3_eV_of_the_conduction_band_bottom_percent": {"Ti 3d": 94, "O 2p": 3, "Y 4d": 2, "the rest": 1}, "shares_of_the_highest_filled_state_percent": {"O 2p": 98, "Y 4d": 1, "the rest": 1}, "shares_of_the_lowest_empty_state_percent": {"Ti 3d": 96, "Y 4d": 3, "the rest": 1}}, "structure": {"cell": {"a": 12.363, "b": 5.375, "c": 5.243}, "sites": [["Na", "4d", 0.0865, 0.0033, 0.25], ["Y", "4d", 0.3937, 0.0248, 0.25], ["Ti", "4d", 0.2366, 0.5089, 0.25], ["O", "4c", 0.2566, 0.25, 0], ["O", "4c", 0.7113, 0.25, 0], ["O", "4d", 0.0969, 0.5482, 0.25], ["O", "4d", 0.4355, 0.4305, 0.25]], "relaxed_in": "r²SCAN", "starting_structure": "a calculated one from the Materials Project"}, "ground_state": {"method": "r²SCAN", "program": "our DFT code", "energy_above_hull_meV_per_atom": 21, "magnetic_order": "none"}, "run_times": {"this_property": ["Our DFT code, r²SCAN single point with density of states (28 atoms, 75 k-points, 605-point k-mesh for the density of states): 41 s on 16 vCPUs (AMD EPYC)."]}}